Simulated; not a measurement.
{"formula": "VRhPt14", "space_group": "P4/mmm", "property": "relaxed structure and formation energy", "method": {"name": "r²SCAN", "program": "dft", "known_error": "On magnetic metals in our tests, it missed measured formation enthalpies by 0.08 eV per atom and volumes by 2% on average. Its competing phases and elements may have used any of our builds. Put on one zero, their energies agreed within 0.13 meV per atom in nine of ten, but about one magnetic run in fifty ended in another state."}, "notes": ["A learned potential took the relaxation's first steps, and DFT finished it. No distortion of lower symmetry was looked for, except any that an order of spins or orbitals brings, so the crystal may be unstable against one.", "The values with spin–orbit coupling rest on a further run, with no atom moved and the spins started along c. All the others leave it out.", "The hull is built from a list of measured and predicted phases of these elements, in the same method. Most of those were relaxed by a learned potential and then loosely by DFT, which in a few left the potential's cell as it was.", "In our tests the cohesive energies of 22 transition metals missed by 0.4 eV per atom on average, and a compound carries its elements' errors in proportion.", "The states at the Fermi level are averaged over about 0.1 eV.", "A label such as Pt1 counts that element's sites, in the structure's order.", "The formation energy is relative to bcc V, fcc Rh and fcc Pt.", "Our list of phases has no other structure of this formula, so none was compared.", "r²SCAN can give a metal moments that are too large, or that the real one lacks, and can choose the wrong order."], "structure": {"cell": {"a": 5.533, "c": 7.876}, "sites": [["V", "1a", 0, 0, 0], ["Rh", "1c", 0.5, 0.5, 0], ["Pt", "1b", 0, 0, 0.5], ["Pt", "1d", 0.5, 0.5, 0.5], ["Pt", "2e", 0, 0.5, 0.5], ["Pt", "2f", 0, 0.5, 0], ["Pt", "8r", 0.2481, 0.2481, 0.2429]], "relaxed_in": "r²SCAN", "before_relaxation": {"source": "a calculated one from the Alexandria database", "space_group": "P4/mmm", "cell": {"a": 5.61, "c": 7.819}, "sites": [["V", "1a", 0, 0, 0], ["Rh", "1c", 0.5, 0.5, 0], ["Pt", "1b", 0, 0, 0.5], ["Pt", "1d", 0.5, 0.5, 0.5], ["Pt", "2e", 0, 0.5, 0.5], ["Pt", "2f", 0, 0.5, 0], ["Pt", "8r", 0.2475, 0.2475, 0.2422]]}}, "values": {"formation_energy_eV_per_atom": -0.156, "energy_above_hull_meV_per_atom": 16, "cohesive_energy_eV_per_atom": 5.76, "band_gap_eV": 0.0, "states_at_fermi_level_per_eV_per_atom": 1.3, "unenhanced_sommerfeld_coefficient_mJ_per_K2_per_mol_of_atoms": 3.06, "density_g_per_cm3": 19.87, "volume_Å3_per_atom": 15.07, "magnetic_order": "ferrimagnetic", "kind_of_order_is_decided_in_this_method": true, "net_moment_μB_per_formula_unit": 1.54, "formation_energy_with_spin_orbit_eV_per_atom": -0.148, "band_gap_with_spin_orbit_eV": 0.0, "states_at_fermi_level_with_spin_orbit_per_eV_per_atom": 1.29, "dimensions_of_bonding": 3, "is_polar": false, "nearest_neighbours_Å": {"V–Pt": 2.73, "Pt–Pt": 2.74, "Rh–Pt": 2.75}, "neighbours": {"V": "12 Pt (8 at 2.73 and 4 at 2.77 Å) [cuboctahedron]", "Rh": "12 Pt (8 at 2.75 and 4 at 2.77 Å) [cuboctahedron]", "Pt1, Pt2 and Pt3": "12 Pt at 2.77 to 2.83 Å [cuboctahedron]", "Pt4": "8 Pt at 2.74 Å, 2 V at 2.77 Å and 2 Rh at 2.77 Å [cuboctahedron]", "Pt5": "1 V at 2.73 Å, 10 Pt at 2.74 to 2.83 Å and 1 Rh at 2.75 Å [cuboctahedron]"}, "shortest_distances_of_other_pairs_Å": {"V–Rh": 3.91}, "lowest_mixture_of_other_formulas": [{"formula": "VPt8", "space_group": "I4/mmm", "share_of_atoms": 0.562, "formation_energy_eV_per_atom": -0.294, "structure_is_from": "the Materials Project"}, {"formula": "RhPt4", "space_group": "I4/m", "share_of_atoms": 0.312, "formation_energy_eV_per_atom": -0.02, "structure_is_from": "Alexandria"}, {"formula": "Pt", "share_of_atoms": 0.125}], "energy_above_that_mixture_meV_per_atom": 16}, "run_times": {"relaxation_and_ground_state": ["The learned potential PET-OMat, first guess at the structure, which DFT may not use (16 atoms): 9 s on 4 vCPUs (AMD EPYC).", "r²SCAN single point, 2 runs (16 atoms, 36 k-points, spin-polarised): 1.7 to 2.0 min each on 4 vCPUs (Intel Xeon).", "r²SCAN single point (16 atoms, 150 k-points, spin-polarised, light settings): 94 s on 16 vCPUs (AMD EPYC).", "r²SCAN relaxation, 4 runs (16 atoms, 150 k-points, spin-polarised): from 3.4 min (5 steps) to 12 min (6 steps) on 16 vCPUs (Intel Xeon), summing to 25 min.", "r²SCAN single point, 11 runs (16 atoms, light settings): from 27 s (150 k-points) to 99 s (150 k-points, spin-polarised) on 4 vCPUs (Intel Xeon), summing to 11 min.", "r²SCAN single point, 4 runs: from 41 s (16 atoms, 864 k-points) to 4.9 min (32 atoms, 432 k-points, spin-polarised) on 16 vCPUs (Intel Xeon), summing to 7.6 min.", "r²SCAN relaxation, 3 runs (spin-polarised): from 35 s (16 atoms, 150 k-points, 5 steps) to 2.8 min (32 atoms, 100 k-points, 5 steps) on 16 vCPUs, summing to 4.2 min.", "r²SCAN single point with band energies (16 atoms, 864 k-points, bands at 100 k-points, spin-polarised): 74 s on 16 vCPUs (Intel Xeon).", "r²SCAN single point with density of states (16 atoms, 72 k-points, 576-point k-mesh for the density of states, spin-polarised): 18 s on 16 vCPUs (AMD EPYC).", "r²SCAN+SOC single point with density of states (16 atoms, 72 k-points, 576-point k-mesh for the density of states): 85 s on 16 vCPUs (Intel Xeon).", "Together these used 12 vCPU-hours."]}}